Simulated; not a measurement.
{"formula": "Bi6Cu3S10I", "space_group": "Pnma", "property": "the gap, split-off energies, and Rashba and valley splittings of an insulator", "method": {"name": "a study of the band edges with spin–orbit coupling, starting from the crystal as relaxed in r²SCAN", "program": "dft", "settings": {"functional": "r2SCAN"}, "run_in": "r²SCAN with spin–orbit coupling", "as_run": ["The DFT code calculated the crystal again in r²SCAN with spin–orbit coupling, self-consistently and with no atom moved."], "in_general": "The DFT code finds the band edges self-consistently with spin–orbit coupling, on the ground state's structure. A Rashba or other linear coefficient is half the slope at which the spins' branches part, from where time reversal joins them. In r²SCAN, split-off energies lie typically 5% under the measurements in Carrier and Wei (arXiv:cond-mat/0403409). One giant Rashba splitting matches Sakano's photoemission (arXiv:1205.3005). The gaps are too narrow. The DFT code gives the levels and spins. Our own scripts take their differences and slopes, and take the crystal field out of a split-off energy by Hopfield's model."}, "notes": ["The DFT code calculated the crystal again in r²SCAN with spin–orbit coupling, self-consistently and with no atom moved.", "The crystal has an inversion, which with time reversal keeps every level twofold, so no band's spins are split."], "values": {"band_gap_with_spin–orbit_coupling_in_r²SCAN_in_eV": 0.49, "split-off_energy_of_the_valence_edge_in_r²SCAN_in_eV": null, "spin_splitting_at_the_valence_edge_in_r²SCAN_in_meV": 0, "linear_coefficient_of_the_valence_edge's_spin_splitting_in_r²SCAN_in_eV_Å": 0, "share_of_Rashba's_pattern_in_the_valence_edge's_spins_in_r²SCAN_in_%": 0, "share_of_the_valence_edge's_spins_on_one_axis_in_r²SCAN_in_%": null, "overall_share_of_the_valence_edge's_spins_on_one_axis_in_r²SCAN_in_%": null, "split-off_energy_of_the_conduction_edge_in_r²SCAN_in_eV": null, "spin_splitting_at_the_conduction_edge_in_r²SCAN_in_meV": 0, "linear_coefficient_of_the_conduction_edge's_spin_splitting_in_r²SCAN_in_eV_Å": 0, "share_of_Rashba's_pattern_in_the_conduction_edge's_spins_in_r²SCAN_in_%": 0, "share_of_the_conduction_edge's_spins_on_one_axis_in_r²SCAN_in_%": null, "overall_share_of_the_conduction_edge's_spins_on_one_axis_in_r²SCAN_in_%": null, "valley_splitting_of_the_valence_edge_in_r²SCAN_in_meV": 0}, "structure": {"cell": {"a": 17.615, "b": 4.001, "c": 27.487}, "sites": [["Bi", "4c", 0.0132, 0.25, 0.1483], ["Bi", "4c", 0.1341, 0.25, 0.7413], ["Bi", "4c", 0.2427, 0.25, 0.3441], ["Bi", "4c", 0.339, 0.25, 0.0744], ["Bi", "4c", 0.4013, 0.25, 0.507], ["Bi", "4c", 0.4547, 0.25, 0.9374], ["Cu", "4c", 0.0528, 0.25, 0.3124], ["Cu", "4c", 0.3178, 0.25, 0.6146], ["Cu", "4c", 0.3394, 0.25, 0.7505], ["S", "4c", 0.0311, 0.25, 0.9473], ["S", "4c", 0.0817, 0.25, 0.5121], ["S", "4c", 0.1341, 0.25, 0.0783], ["S", "4c", 0.1468, 0.25, 0.8365], ["S", "4c", 0.1955, 0.25, 0.6344], ["S", "4c", 0.2401, 0.25, 0.249], ["S", "4c", 0.3788, 0.25, 0.83], ["S", "4c", 0.4, 0.25, 0.6792], ["S", "4c", 0.4716, 0.25, 0.2516], ["S", "4c", 0.4775, 0.25, 0.1154], ["I", "4c", 0.2514, 0.25, 0.9545]], "relaxed_in": "r²SCAN", "starting_structure": "a measured one from the Crystallography Open Database"}, "notes_on_the_results": {"notes": ["Band gap with the coupling: 0.49 eV, indirect, from a point near k = (0.17, 0, 0) to a point near k = (0.33, 0, 0), against 0.77 eV without it. At the conduction edge's k-point the direct gap is only 5.3 meV wider. Here k is in the reciprocal axes of the conventional cell.", "Without the coupling, neither edge is a threefold level that lies clear of the other bands, so no split-off energy is given."]}, "run_times": {"this_calculation": ["r²SCAN+SOC single point with band energies (80 atoms, 10 k-points, with a search for the band edges over many further k-points): 11 min on 16 vCPUs (Intel Xeon)."]}}